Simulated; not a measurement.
{"formula": "Ba2AgAu3In4", "space_group": "P-4m2", "property": "plasma frequency and Fermi velocity", "method": {"name": "r²SCAN", "program": "The DFT code and BoltzTraP2 26.3.1", "known_error": "In our tests on 28 metals, its plasma frequencies missed the measured ones by 13% in the median and were mostly too high, most of all in the magnets Fe and FeSn, at 1.7 and 2.6 times the measured."}, "notes": ["BoltzTraP2 interpolated the bands from 216 irreducible k-points. The sums over the Fermi surface are at 300 K, without spin–orbit coupling. The plasma frequency is Drude's, unscreened. All electrons are taken to have one mean free path λ, which isn't calculated. Correlations that make electrons heavier are left out."], "values": {"plasma_frequency_eV": 4.25, "rms_fermi_velocity_1e5_m_per_s": 5.6, "resistivity_times_mean_free_path_1e-16_ohm_m2": 16.3, "lowest_plasma_frequency_eV": 3.56, "highest_plasma_frequency_eV": 4.56, "resistivity_times_mean_free_path_along_best_axis_1e-16_ohm_m2": 13.3, "resistivity_times_mean_free_path_along_worst_axis_1e-16_ohm_m2": 30.0}, "structure": {"cell": {"a": 4.876, "c": 11.106}, "sites": [["Ba", "2g", 0, 0.5, 0.2464], ["Ag", "1a", 0, 0, 0], ["Au", "1b", 0.5, 0.5, 0], ["Au", "2g", 0, 0.5, 0.6293], ["In", "1c", 0.5, 0.5, 0.5], ["In", "1d", 0, 0, 0.5], ["In", "2g", 0, 0.5, 0.878]], "relaxed_in": "r²SCAN", "starting_structure": "a calculated one from the Alexandria database"}, "ground_state": {"method": "r²SCAN", "program": "dft", "energy_above_hull_meV_per_atom": 12, "magnetic_order": "none"}, "notes_on_the_results": {"notes": ["The plasma frequency is 4.56 eV in the ab plane and 3.56 along c, with a root mean square of 4.25. On their own k-mesh, these sums have 0.58 states per eV and atom at the Fermi level.", "The resistivity times λ is 13.3 × 10⁻¹⁶ Ω m² in the ab plane and 30.0 along c, with a harmonic mean of 16.3."]}, "run_times": {"this_property": ["r²SCAN single point with band energies (10 atoms, 192 k-points, bands at 40 k-points): 30 s on 4 vCPUs (AMD EPYC).", "r²SCAN single point with band energies, 4 runs (10 atoms, 192 k-points): from 16 s (bands at 90 k-points) to 51 s (bands at 320 k-points) on 16 vCPUs, summing to 2.2 min.", "BoltzTraP2, band interpolation and Boltzmann transport, 3 runs (10 atoms): from 4 s (7 bands, 40 irreducible k-points) to 7 s (8 bands, 216 irreducible k-points) on 4 vCPUs (Intel Xeon), summing to 16 s.", "Together these used 38 vCPU-minutes."]}}